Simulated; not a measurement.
{"series": "dissociative adsorption, as the strain changes (reaction: SiH₂Cl₂(g) → SiH₂Cl* + Cl*; crystal: Si₀.₇₅Ge₀.₂₅; face: (001)-2×1; cover of the other sites: H; at the two atoms of one dimer (bare Si and bare Si))", "what_changes": "the strain", "about": "These values are gathered from the members' own records, and the series may have further members that aren't given here. A pair of members is compared in the methods that have both. The methods disagree on it if two put it in opposite orders, each by more than any stated margin, and it's otherwise too close to tell if one is within that margin. Signs are counted likewise. A percentage is null where the mean size is within the margin. Agreement between methods doesn't show that they're right.", "quantities": [{"quantity": "the barrier from the lowest earlier minimum on the surface to the saddle, in eV", "methods_and_checks": [{"for": ["that of growth on Si"], "about": "Plane-wave PAW DFT on slabs in the DFT code, with no zero-point terms. A learned potential proposed the structures, r²SCAN+rVV10 converged them, and any other method is a single point on those. This sort of step missed our check against measurements. Against 3 measured activation energies of hydrides' and HCl's sticking on Si(001) and Ge(001), with zero-point terms added and the lowest of our mechanisms for each, r²SCAN+rVV10 was off by 0.33 eV on average (98% of their mean size), and too low in each. On the same structures the error was 0.26 eV (77%) in HSE06-D3(BJ), 0.21 eV (62%) in rev-vdW-DF2, 0.19 eV (57%) in RPBE. An apparent activation energy of sticking is only a rough measure of the saddle's energy from the gas. RPBE has no dispersion term, so can put a state that dispersion binds, as it does a large adsorbed molecule, far too high. The methods' agreement is therefore also counted without it."}, {"for": ["none"], "about": "Plane-wave PAW DFT on slabs in the DFT code, with no zero-point terms. A learned potential proposed the structures, r²SCAN+rVV10 converged them, and any other method is a single point on those. This sort of step missed our check against measurements. Against 3 measured activation energies of hydrides' and HCl's sticking on Si(001) and Ge(001), with zero-point terms added and the lowest of our mechanisms for each, r²SCAN+rVV10 was off by 0.33 eV on average (98% of their mean size), and too low in each. On the same structures the error was 0.26 eV (77%) in HSE06-D3(BJ), 0.21 eV (62%) in rev-vdW-DF2, 0.19 eV (57%) in RPBE. An apparent activation energy of sticking is only a rough measure of the saddle's energy from the gas. RPBE has no dispersion term, so can put a state that dispersion binds, as it does a large adsorbed molecule, far too high. The methods' agreement is therefore also counted without it. A value “on a cluster” is a hybrid's on the slab, corrected to the named method on a cluster that is cut from it, and so isn't independent of that hybrid's."}], "members": [{"member": "that of growth on Si", "r²SCAN+rVV10": 0.06, "HSE06-D3(BJ)": 0.02, "rev-vdW-DF2": 0.09, "RPBE": 0.1, "ωB97M-V": 0.12}, {"member": "none", "r²SCAN+rVV10": 0.05, "HSE06-D3(BJ)": 0.02, "rev-vdW-DF2": 0.09, "RPBE": 0.08, "ωB97M-V on a cluster": 0.1}], "agreement": {"margin": 0.03, "all methods but RPBE and ωB97M-V on a cluster": {"on_each_member's_sign": {"agree": 0, "disagree": 0, "too_close_to_tell": 2}, "on_each_pair's_order": {"agree": 0, "disagree": 0, "too_close_to_tell": 1}}, "all methods": {"on_each_member's_sign": {"agree": 0, "disagree": 0, "too_close_to_tell": 2}, "on_each_pair's_order": {"agree": 0, "disagree": 0, "too_close_to_tell": 1}}, "HSE06-D3(BJ) against r²SCAN+rVV10": {"on_each_member's_sign": {"agree": 0, "disagree": 0, "too_close_to_tell": 2}, "on_each_pair's_order": {"agree": 0, "disagree": 0, "too_close_to_tell": 1}, "mean_difference": -0.035, "mean_absolute_difference_as_percent_of_the_mean_size": 63.6, "mean_absolute_difference_in_changes_between_members_as_percent_of_their_mean_size": null}, "rev-vdW-DF2 against r²SCAN+rVV10": {"on_each_member's_sign": {"agree": 2, "disagree": 0}, "on_each_pair's_order": {"agree": 0, "disagree": 0, "too_close_to_tell": 1}, "mean_difference": 0.035, "mean_absolute_difference_as_percent_of_the_mean_size": 63.6, "mean_absolute_difference_in_changes_between_members_as_percent_of_their_mean_size": null}, "RPBE against r²SCAN+rVV10": {"on_each_member's_sign": {"agree": 2, "disagree": 0}, "on_each_pair's_order": {"agree": 0, "disagree": 0, "too_close_to_tell": 1}, "mean_difference": 0.035, "mean_absolute_difference_as_percent_of_the_mean_size": 63.6, "mean_absolute_difference_in_changes_between_members_as_percent_of_their_mean_size": null}}}, {"quantity": "the largest rise on the whole way from the reactants to the products, any desorption included, in eV", "methods_and_checks": [{"for": ["that of growth on Si"], "about": "Plane-wave PAW DFT on slabs in the DFT code, with no zero-point terms. A learned potential proposed the structures, r²SCAN+rVV10 converged them, and any other method is a single point on those. This sort of step missed our check against measurements. Against 3 measured activation energies of hydrides' and HCl's sticking on Si(001) and Ge(001), with zero-point terms added and the lowest of our mechanisms for each, r²SCAN+rVV10 was off by 0.33 eV on average (98% of their mean size), and too low in each. On the same structures the error was 0.26 eV (77%) in HSE06-D3(BJ), 0.21 eV (62%) in rev-vdW-DF2, 0.19 eV (57%) in RPBE. An apparent activation energy of sticking is only a rough measure of the saddle's energy from the gas. RPBE has no dispersion term, so can put a state that dispersion binds, as it does a large adsorbed molecule, far too high. The methods' agreement is therefore also counted without it."}, {"for": ["none"], "about": "Plane-wave PAW DFT on slabs in the DFT code, with no zero-point terms. A learned potential proposed the structures, r²SCAN+rVV10 converged them, and any other method is a single point on those. This sort of step missed our check against measurements. Against 3 measured activation energies of hydrides' and HCl's sticking on Si(001) and Ge(001), with zero-point terms added and the lowest of our mechanisms for each, r²SCAN+rVV10 was off by 0.33 eV on average (98% of their mean size), and too low in each. On the same structures the error was 0.26 eV (77%) in HSE06-D3(BJ), 0.21 eV (62%) in rev-vdW-DF2, 0.19 eV (57%) in RPBE. An apparent activation energy of sticking is only a rough measure of the saddle's energy from the gas. RPBE has no dispersion term, so can put a state that dispersion binds, as it does a large adsorbed molecule, far too high. The methods' agreement is therefore also counted without it. A value “on a cluster” is a hybrid's on the slab, corrected to the named method on a cluster that is cut from it, and so isn't independent of that hybrid's."}], "members": [{"member": "that of growth on Si", "r²SCAN+rVV10": 0.06, "HSE06-D3(BJ)": 0.02, "rev-vdW-DF2": 0.09, "RPBE": 0.23, "ωB97M-V": 0.12}, {"member": "none", "r²SCAN+rVV10": 0.05, "HSE06-D3(BJ)": 0.02, "rev-vdW-DF2": 0.09, "RPBE": 0.2, "ωB97M-V on a cluster": 0.1}], "agreement": {"margin": 0.03, "all methods but RPBE and ωB97M-V on a cluster": {"on_each_member's_sign": {"agree": 0, "disagree": 0, "too_close_to_tell": 2}, "on_each_pair's_order": {"agree": 0, "disagree": 0, "too_close_to_tell": 1}}, "all methods": {"on_each_member's_sign": {"agree": 0, "disagree": 0, "too_close_to_tell": 2}, "on_each_pair's_order": {"agree": 0, "disagree": 0, "too_close_to_tell": 1}}, "HSE06-D3(BJ) against r²SCAN+rVV10": {"on_each_member's_sign": {"agree": 0, "disagree": 0, "too_close_to_tell": 2}, "on_each_pair's_order": {"agree": 0, "disagree": 0, "too_close_to_tell": 1}, "mean_difference": -0.035, "mean_absolute_difference_as_percent_of_the_mean_size": 63.6, "mean_absolute_difference_in_changes_between_members_as_percent_of_their_mean_size": null}, "rev-vdW-DF2 against r²SCAN+rVV10": {"on_each_member's_sign": {"agree": 2, "disagree": 0}, "on_each_pair's_order": {"agree": 0, "disagree": 0, "too_close_to_tell": 1}, "mean_difference": 0.035, "mean_absolute_difference_as_percent_of_the_mean_size": 63.6, "mean_absolute_difference_in_changes_between_members_as_percent_of_their_mean_size": null}, "RPBE against r²SCAN+rVV10": {"on_each_member's_sign": {"agree": 2, "disagree": 0}, "on_each_pair's_order": {"agree": 0, "disagree": 0, "too_close_to_tell": 1}, "mean_difference": 0.16, "mean_absolute_difference_as_percent_of_the_mean_size": 290.9, "mean_absolute_difference_in_changes_between_members_as_percent_of_their_mean_size": null}}}, {"quantity": "the saddle's energy from the gas, in eV", "methods_and_checks": [{"for": ["that of growth on Si"], "about": "Plane-wave PAW DFT on slabs in the DFT code, with no zero-point terms. A learned potential proposed the structures, r²SCAN+rVV10 converged them, and any other method is a single point on those. This sort of step missed our check against measurements. Against 3 measured activation energies of hydrides' and HCl's sticking on Si(001) and Ge(001), with zero-point terms added and the lowest of our mechanisms for each, r²SCAN+rVV10 was off by 0.33 eV on average (98% of their mean size), and too low in each. On the same structures the error was 0.26 eV (77%) in HSE06-D3(BJ), 0.21 eV (62%) in rev-vdW-DF2, 0.19 eV (57%) in RPBE. An apparent activation energy of sticking is only a rough measure of the saddle's energy from the gas. RPBE has no dispersion term, so can put a state that dispersion binds, as it does a large adsorbed molecule, far too high. The methods' agreement is therefore also counted without it."}, {"for": ["none"], "about": "Plane-wave PAW DFT on slabs in the DFT code, with no zero-point terms. A learned potential proposed the structures, r²SCAN+rVV10 converged them, and any other method is a single point on those. This sort of step missed our check against measurements. Against 3 measured activation energies of hydrides' and HCl's sticking on Si(001) and Ge(001), with zero-point terms added and the lowest of our mechanisms for each, r²SCAN+rVV10 was off by 0.33 eV on average (98% of their mean size), and too low in each. On the same structures the error was 0.26 eV (77%) in HSE06-D3(BJ), 0.21 eV (62%) in rev-vdW-DF2, 0.19 eV (57%) in RPBE. An apparent activation energy of sticking is only a rough measure of the saddle's energy from the gas. RPBE has no dispersion term, so can put a state that dispersion binds, as it does a large adsorbed molecule, far too high. The methods' agreement is therefore also counted without it. A value “on a cluster” is a hybrid's on the slab, corrected to the named method on a cluster that is cut from it, and so isn't independent of that hybrid's."}], "members": [{"member": "that of growth on Si", "r²SCAN+rVV10": -0.32, "HSE06-D3(BJ)": -0.5, "rev-vdW-DF2": -0.28, "RPBE": 0.23, "ωB97M-V": -0.41}, {"member": "none", "r²SCAN+rVV10": -0.32, "HSE06-D3(BJ)": -0.5, "rev-vdW-DF2": -0.3, "RPBE": 0.2, "ωB97M-V on a cluster": -0.42}], "agreement": {"margin": 0.03, "all methods but RPBE and ωB97M-V on a cluster": {"on_each_member's_sign": {"agree": 2, "disagree": 0}, "on_each_pair's_order": {"agree": 0, "disagree": 0, "too_close_to_tell": 1}}, "all methods": {"on_each_member's_sign": {"agree": 0, "disagree": 2}, "on_each_pair's_order": {"agree": 0, "disagree": 0, "too_close_to_tell": 1}}, "HSE06-D3(BJ) against r²SCAN+rVV10": {"on_each_member's_sign": {"agree": 2, "disagree": 0}, "on_each_pair's_order": {"agree": 0, "disagree": 0, "too_close_to_tell": 1}, "mean_difference": -0.18, "mean_absolute_difference_as_percent_of_the_mean_size": 56.2, "mean_absolute_difference_in_changes_between_members_as_percent_of_their_mean_size": null}, "rev-vdW-DF2 against r²SCAN+rVV10": {"on_each_member's_sign": {"agree": 2, "disagree": 0}, "on_each_pair's_order": {"agree": 0, "disagree": 0, "too_close_to_tell": 1}, "mean_difference": 0.03, "mean_absolute_difference_as_percent_of_the_mean_size": 9.4, "mean_absolute_difference_in_changes_between_members_as_percent_of_their_mean_size": null}, "RPBE against r²SCAN+rVV10": {"on_each_member's_sign": {"agree": 0, "disagree": 2}, "on_each_pair's_order": {"agree": 0, "disagree": 0, "too_close_to_tell": 1}, "mean_difference": 0.535, "mean_absolute_difference_as_percent_of_the_mean_size": 167.2, "mean_absolute_difference_in_changes_between_members_as_percent_of_their_mean_size": null}}}, {"quantity": "the adsorption energy, in eV", "methods_and_checks": [{"for": ["that of growth on Si"], "about": "Plane-wave PAW DFT on slabs in the DFT code, with no zero-point terms. A learned potential proposed the structures, r²SCAN+rVV10 converged them, and any other method is a single point on those. This sort of step missed our check against measurements. Against 3 measured activation energies of hydrides' and HCl's sticking on Si(001) and Ge(001), with zero-point terms added and the lowest of our mechanisms for each, r²SCAN+rVV10 was off by 0.33 eV on average (98% of their mean size), and too low in each. On the same structures the error was 0.26 eV (77%) in HSE06-D3(BJ), 0.21 eV (62%) in rev-vdW-DF2, 0.19 eV (57%) in RPBE. An apparent activation energy of sticking is only a rough measure of the saddle's energy from the gas. RPBE has no dispersion term, so can put a state that dispersion binds, as it does a large adsorbed molecule, far too high. The methods' agreement is therefore also counted without it."}, {"for": ["none"], "about": "Plane-wave PAW DFT on slabs in the DFT code, with no zero-point terms. A learned potential proposed the structures, r²SCAN+rVV10 converged them, and any other method is a single point on those. This sort of step missed our check against measurements. Against 3 measured activation energies of hydrides' and HCl's sticking on Si(001) and Ge(001), with zero-point terms added and the lowest of our mechanisms for each, r²SCAN+rVV10 was off by 0.33 eV on average (98% of their mean size), and too low in each. On the same structures the error was 0.26 eV (77%) in HSE06-D3(BJ), 0.21 eV (62%) in rev-vdW-DF2, 0.19 eV (57%) in RPBE. An apparent activation energy of sticking is only a rough measure of the saddle's energy from the gas. RPBE has no dispersion term, so can put a state that dispersion binds, as it does a large adsorbed molecule, far too high. The methods' agreement is therefore also counted without it. A value “on a cluster” is a hybrid's on the slab, corrected to the named method on a cluster that is cut from it, and so isn't independent of that hybrid's."}], "members": [{"member": "that of growth on Si", "r²SCAN+rVV10": -0.38, "HSE06-D3(BJ)": -0.52, "rev-vdW-DF2": -0.38, "RPBE": 0.13, "ωB97M-V": -0.53}, {"member": "none", "r²SCAN+rVV10": -0.37, "HSE06-D3(BJ)": -0.52, "rev-vdW-DF2": -0.38, "RPBE": 0.11, "ωB97M-V on a cluster": -0.52}], "agreement": {"margin": 0.03, "all methods but RPBE and ωB97M-V on a cluster": {"on_each_member's_sign": {"agree": 2, "disagree": 0}, "on_each_pair's_order": {"agree": 0, "disagree": 0, "too_close_to_tell": 1}}, "all methods": {"on_each_member's_sign": {"agree": 0, "disagree": 2}, "on_each_pair's_order": {"agree": 0, "disagree": 0, "too_close_to_tell": 1}}, "HSE06-D3(BJ) against r²SCAN+rVV10": {"on_each_member's_sign": {"agree": 2, "disagree": 0}, "on_each_pair's_order": {"agree": 0, "disagree": 0, "too_close_to_tell": 1}, "mean_difference": -0.145, "mean_absolute_difference_as_percent_of_the_mean_size": 38.7, "mean_absolute_difference_in_changes_between_members_as_percent_of_their_mean_size": null}, "rev-vdW-DF2 against r²SCAN+rVV10": {"on_each_member's_sign": {"agree": 2, "disagree": 0}, "on_each_pair's_order": {"agree": 0, "disagree": 0, "too_close_to_tell": 1}, "mean_difference": -0.005, "mean_absolute_difference_as_percent_of_the_mean_size": 1.3, "mean_absolute_difference_in_changes_between_members_as_percent_of_their_mean_size": null}, "RPBE against r²SCAN+rVV10": {"on_each_member's_sign": {"agree": 0, "disagree": 2}, "on_each_pair's_order": {"agree": 0, "disagree": 0, "too_close_to_tell": 1}, "mean_difference": 0.495, "mean_absolute_difference_as_percent_of_the_mean_size": 132.0, "mean_absolute_difference_in_changes_between_members_as_percent_of_their_mean_size": null}}}, {"quantity": "the reaction energy, in eV", "methods_and_checks": [{"for": ["that of growth on Si"], "about": "Plane-wave PAW DFT on slabs in the DFT code, with no zero-point terms. A learned potential proposed the structures, r²SCAN+rVV10 converged them, and any other method is a single point on those. This sort of step missed our check against measurements. Against 3 measured activation energies of hydrides' and HCl's sticking on Si(001) and Ge(001), with zero-point terms added and the lowest of our mechanisms for each, r²SCAN+rVV10 was off by 0.33 eV on average (98% of their mean size), and too low in each. On the same structures the error was 0.26 eV (77%) in HSE06-D3(BJ), 0.21 eV (62%) in rev-vdW-DF2, 0.19 eV (57%) in RPBE. An apparent activation energy of sticking is only a rough measure of the saddle's energy from the gas. RPBE has no dispersion term, so can put a state that dispersion binds, as it does a large adsorbed molecule, far too high. The methods' agreement is therefore also counted without it."}, {"for": ["none"], "about": "Plane-wave PAW DFT on slabs in the DFT code, with no zero-point terms. A learned potential proposed the structures, r²SCAN+rVV10 converged them, and any other method is a single point on those. This sort of step missed our check against measurements. Against 3 measured activation energies of hydrides' and HCl's sticking on Si(001) and Ge(001), with zero-point terms added and the lowest of our mechanisms for each, r²SCAN+rVV10 was off by 0.33 eV on average (98% of their mean size), and too low in each. On the same structures the error was 0.26 eV (77%) in HSE06-D3(BJ), 0.21 eV (62%) in rev-vdW-DF2, 0.19 eV (57%) in RPBE. An apparent activation energy of sticking is only a rough measure of the saddle's energy from the gas. RPBE has no dispersion term, so can put a state that dispersion binds, as it does a large adsorbed molecule, far too high. The methods' agreement is therefore also counted without it. A value “on a cluster” is a hybrid's on the slab, corrected to the named method on a cluster that is cut from it, and so isn't independent of that hybrid's."}], "members": [{"member": "that of growth on Si", "r²SCAN+rVV10": -2.38, "HSE06-D3(BJ)": -2.56, "rev-vdW-DF2": -2.19, "RPBE": -1.62, "ωB97M-V": -2.5}, {"member": "none", "r²SCAN+rVV10": -2.39, "HSE06-D3(BJ)": -2.57, "rev-vdW-DF2": -2.21, "RPBE": -1.65, "ωB97M-V on a cluster": -2.49}], "agreement": {"margin": 0.03, "all methods but RPBE and ωB97M-V on a cluster": {"on_each_member's_sign": {"agree": 2, "disagree": 0}, "on_each_pair's_order": {"agree": 0, "disagree": 0, "too_close_to_tell": 1}}, "all methods": {"on_each_member's_sign": {"agree": 2, "disagree": 0}, "on_each_pair's_order": {"agree": 0, "disagree": 0, "too_close_to_tell": 1}}, "HSE06-D3(BJ) against r²SCAN+rVV10": {"on_each_member's_sign": {"agree": 2, "disagree": 0}, "on_each_pair's_order": {"agree": 0, "disagree": 0, "too_close_to_tell": 1}, "mean_difference": -0.18, "mean_absolute_difference_as_percent_of_the_mean_size": 7.5, "mean_absolute_difference_in_changes_between_members_as_percent_of_their_mean_size": null}, "rev-vdW-DF2 against r²SCAN+rVV10": {"on_each_member's_sign": {"agree": 2, "disagree": 0}, "on_each_pair's_order": {"agree": 0, "disagree": 0, "too_close_to_tell": 1}, "mean_difference": 0.185, "mean_absolute_difference_as_percent_of_the_mean_size": 7.8, "mean_absolute_difference_in_changes_between_members_as_percent_of_their_mean_size": null}, "RPBE against r²SCAN+rVV10": {"on_each_member's_sign": {"agree": 2, "disagree": 0}, "on_each_pair's_order": {"agree": 0, "disagree": 0, "too_close_to_tell": 1}, "mean_difference": 0.75, "mean_absolute_difference_as_percent_of_the_mean_size": 31.4, "mean_absolute_difference_in_changes_between_members_as_percent_of_their_mean_size": null}}}]}